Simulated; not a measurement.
{"formula": "La2Pd5Cu2", "space_group": "P4/mmm", "property": "orbital make-up of the electronic states", "method": {"name": "r²SCAN, with Löwdin's projections of the states", "program": "our DFT code", "known_error": "In our tests on 61 crystals, our DFT code and VASP agreed within 0.05 eV on a centre and 1 point on a share nine times in ten, but another choice of orbitals often changes a share by 10 to 60% of itself, and typically moves a centre by 0.1 eV, or by 0.3 for an early metal's d and 0.7 for a metal's p."}, "notes": ["Our DFT code projects the states on free atoms' orbitals, made orthogonal by Löwdin's method, and our own script averages over energy, so counts and shares are approximate.", "A shell's centre is the mean energy of the middle 80% of its filled states, over all its element's atoms, and its marks are the means around their 10% and 90% points. Its count includes its share of the bonds, so a formally empty shell has one too.", "Energies are from the Fermi level, and states are counted down to −12 eV, or −17 for La 5d. A shell may have gaps between its marks, so its centre is a mean and needn't be a level. Weight in a distant band can pull a mark far out, and the centre too.", "Densities of states are of both spins, and are converged to about 5%, except beside narrow peaks and in dips. Those at the Fermi level are averaged over about 0.1 eV, so beside a steep edge they take in its tail.", "The d shell of La is wide enough to take in part of the neighbours' states, so its weight in the filled states and at the Fermi level can be too high.", "The f shell of La is empty in the free atom, so its count is mixed in from other states, and its weight in the filled states and at the Fermi level depends much on the projection."], "caution": "Some of these results are doubtful; see the notes after them.", "values": {"filled_shells": {"La 5d": {"electrons_per_atom": 2.1, "centre_eV": -3.09, "lower_mark_eV": -4.8, "upper_mark_eV": -0.6}, "La 4f": {"electrons_per_atom": 0.2, "centre_eV": -2.53, "lower_mark_eV": -4.2, "upper_mark_eV": -0.5}, "Pd 4d": {"electrons_per_atom": 9.3, "centre_eV": -3.06, "lower_mark_eV": -4.5, "upper_mark_eV": -1.6}, "Cu 3d": {"electrons_per_atom": 9.7, "centre_eV": -2.95, "lower_mark_eV": -4.1, "upper_mark_eV": -1.6}}, "states_at_the_fermi_level_per_eV_per_atom": 0.32, "mean_states_per_eV_per_atom_in_ranges_from_the_fermi_level": {"−1.5 to 0 eV": 0.55, "−0.3 to 0 eV": 0.36, "0 to 0.3 eV": 0.3, "0 to 1.5 eV": 0.5}, "shares_at_the_fermi_level_percent": {"La 5d": 23, "Pd 4d": 20, "Cu 3d": 7, "La 4f": 4, "the rest": 46}, "states_at_the_fermi_level_per_eV_per_atom_of_its_element": {"La 5d": 0.33, "La 4f": 0.065, "Pd 4d": 0.12, "Cu 3d": 0.1}}, "structure": {"cell": {"a": 4.229, "c": 9.177}, "sites": [["La", "1a", 0, 0, 0], ["La", "1b", 0, 0, 0.5], ["Pd", "1c", 0.5, 0.5, 0], ["Pd", "4i", 0, 0.5, 0.2265], ["Cu", "2h", 0.5, 0.5, 0.3759]], "relaxed_in": "r²SCAN", "starting_structure": "a calculated one from the Alexandria database"}, "ground_state": {"method": "r²SCAN", "program": "our DFT code", "energy_above_hull_meV_per_atom": 67, "magnetic_order": "none"}, "notes_on_the_results": {"notes": ["Within 1.5 eV of the Fermi level the density of states, per eV and atom and averaged over about 0.1 eV, is highest (1.37) at the lower end of that range. Within 1.5 eV of the Fermi level it is lowest (0.22) at −0.45 eV.", "The rest of the states lies in shells that aren't named, such as most elements' outer s, or in no orbital, as between the atoms. At the Fermi level it is so large that the named shells are a poor description. Most metals' empty p shells aren't projected on, so their neighbours' counts and shares take in part of that weight."]}, "run_times": {"this_property": ["Our DFT code, r²SCAN single point with density of states (9 atoms, 324 k-points, 1,792-point k-mesh for the density of states): 18 s on 16 vCPUs (AMD EPYC)."]}}